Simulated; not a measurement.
{"formula": "Cu2Sb", "space_group": "P4/nmm", "property": "relaxed structure and ground state", "method": {"name": "vdW-DF-cx", "program": "VASP 6.6.1", "in_general": "The crystal is relaxed with density functional theory in VASP, a plane-wave PAW code, using vdW-DF-cx, a nonlocal van der Waals functional, with spin. DFT starts from a learned potential's guess (PET-MAD or PET-OMat) where that lies near the starting structure, and from the starting structure too where the guess goes far. A few collinear magnetic orders are tried wherever a moment survives, and the relaxation keeps the starting symmetry unless such an order lowers it. All this is at 0 K, for perfectly ordered crystals, without zero-point energy, spin–orbit coupling or a Hubbard U. VASP gives the energies, forces and stresses, and our own optimiser moves the atoms and the cell, with the stress corrected for the finite cutoff."}, "structure": {"origin_choice": 2, "cell": {"a": 3.97, "c": 6.097}, "sites": [["Cu", "2a", 0.75, 0.25, 0], ["Cu", "2c", 0.25, 0.25, 0.2645], ["Sb", "2c", 0.25, 0.25, 0.6972]], "relaxed_in": "vdW-DF-cx", "starting_structure": "a measured one from the Crystallography Open Database", "before_relaxation": {"space_group": "P4/nmm", "origin_choice": 2, "cell": {"a": 4.001, "c": 6.104}, "sites": [["Cu", "2a", 0.75, 0.25, 0], ["Cu", "2c", 0.25, 0.25, 0.27], ["Sb", "2c", 0.25, 0.25, 0.7]]}}, "values": {"volume_Å3_per_atom": 16.02, "density_g_per_cm3": 8.6, "formation_energy_eV_per_atom": 0.013, "band_gap_eV": 0.0, "magnetic_order": "none"}, "measured": ["Measured at an unlisted temperature: a = 4.001 Å and c = 6.104 Å (Zeitschrift für Kristallographie 171, 23, 1985; COD 9008317). The relaxed volume is 1.7% smaller. In the measured cell, the relaxed fractional coordinates put every atom within 0.04 Å of its measured place."], "notes_on_the_results": {"notes": ["Relaxed Cu₂Sb: space group P4/nmm, 6 atoms in the primitive cell, 16.02 Å³ per atom, 8.60 g/cm³", "Neighbours: Cu1 has 8 Cu (4 at 2.56 and 4 at 2.81 Å) and 4 Sb at 2.71 Å [cuboctahedron]. Cu2 has 4 Cu at 2.56 Å and 5 Sb (1 at 2.64 and 4 at 2.82 Å). Sb has 9 Cu (1 at 2.64, 4 at 2.71 and 4 at 2.82 Å). The shortest Sb–Sb distance is 3.70 Å.", "Formation energy: 0.013 eV per atom, from fcc Cu (space group Fm-3m) and rhombohedral Sb (space group R-3m).", "Magnetism: no moments. No lower state came from starting with parallel spins.", "Band gap (vdW-DF-cx): none, so it is a metal. The density of states at the Fermi level, averaged over about 0.1 eV, is 0.29 per eV per atom."]}, "run_times": {"this_calculation": ["VASP, vdW-DF-cx single point, 4 runs (6 atoms): from 41 s (256 k-points, light settings) to 70 s (75 k-points, spin-polarised, light settings) on 16 vCPUs, summing to 3.7 min.", "The learned potential PET-OMat, finite-difference Hessian to precondition DFT's relaxation, 2 runs (6 atoms): 9 to 11 s each on 4 vCPUs (AMD EPYC).", "VASP, vdW-DF-cx relaxation, 2 runs (6 atoms): 1.7 min (192 k-points, 4 steps) and 2.3 min (490 k-points, 3 steps) on 16 vCPUs.", "VASP, vdW-DF-cx single point with band energies (6 atoms, 490 k-points, bands at 144 k-points): 95 s on 16 vCPUs (AMD EPYC).", "Together these used 2.5 vCPU-hours."]}}